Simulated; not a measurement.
{"formula": "La3Co2Ga4", "space_group": "C2/m", "property": "altermagnetism and spin splitting", "method": {"name": "r²SCAN", "program": "dft", "known_error": "Its classing of a given order agreed with a second analysis for all 137 antiferromagnets in our tests, so it is as sure as the calculated order and structure."}, "notes": ["In the calculated order, spins are opposed in half of the Co–Co pairs at 3.22 Å and in all at 4.52 Å. The real crystal's pattern can be another.", "The remaining notes are on the crystal's structure and ground state.", "r²SCAN puts the magnetic metals Cr, Fe and Co too low in energy beside many of their compounds, so one that has been made can seem unstable, most of all where that element is among its competing phases.", "r²SCAN can give a metal moments that are too large, or that the real one lacks, and can choose the wrong order."], "caution": "The crystal's structure or ground state is in some doubt; see the notes after the results.", "values": {"is_altermagnet": false, "largest_spin_moment_within_a_sphere_μB": 1.47}, "structure": {"cell": {"a": 10.494, "b": 4.52, "c": 8.365, "beta": 99.58}, "sites": [["La", "2a", 0, 0, 0], ["La", "4i", 0.3883, 0, 0.3024], ["Co", "4i", 0.3077, 0, 0.6294], ["Ga", "4i", 0.1108, 0, 0.4167], ["Ga", "4i", 0.2831, 0, 0.912]], "relaxed_in": "r²SCAN", "starting_structure": "a calculated one from the Alexandria database"}, "ground_state": {"method": "r²SCAN", "program": "dft", "energy_above_hull_meV_per_atom": 97, "magnetic_order": "antiferromagnetic"}, "notes_on_the_results": {"notes": ["It isn't an altermagnet, since a translation takes one spin's atoms to the other's, which makes the two spins' bands the same at every k-point. None of the orders that were searched is one.", "The remaining notes are on the crystal's structure and ground state.", "In its magnetic order, a distortion shifts atoms by up to 0.04 Å, which is averaged out in the structure that is given."]}}